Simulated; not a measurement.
{"material": "amorphous SiO₂/largely crystalline HfO₂ with an oxide layer of 75% Pm and 25% Pb", "family": "dipole layers between amorphous silica and largely crystalline hafnia", "design": {"dopant": "Pm", "codopant": "Pb", "share": 25}, "added_cations_1e14_per_cm2": {"Pb": 1.81, "Pm": 5.44}, "method": "Learned potentials made this structure. NEP89 quenched the two films, and PET-MAD relaxed them, and then, with every mass set to 25 u, melted the middle of the stack at 5000 K, held it at 3200 K for 4.5 ps, cooled it to 1400 K in 9 ps and then to 100 K, and relaxed it. r²SCAN in our DFT code at 500 eV (PAW, Γ point, dipole correction) then relaxed it for up to 12 steps, towards 0.12 eV/Å. Atoms tagged 0 stayed where the potentials put them, and those tagged 2 moved as one body. The undoped stacks' and crystalline oxides' values were calculated beforehand in our DFT code, with the same PAW files. A threshold shift is the vacuum step of a blank, which is the same stack with a layer of HfO₂, less this stack's. The learned potential is poor for open 4f shells, so it melted La in place of Pm, and only the DFT relaxation tells the two apart. There Pm is trivalent, with its 4f electrons held in the core, so their levels are left out of the gap.", "check_against_measurements": "This method missed its check: for six elements, differences between mean shifts were 0.32 V off, where 0.25 was allowed and predicting no change gives 0.44. That supports a large change's direction, and not its size. The other quantities are unchecked. No measured shift was compared for Pb. No measured shift was compared for Pm.", "limits": "There is no silicon channel, gate metal or fixed charge, and the layer was put at the interface by hand. The potentials have no explicit long-range electrostatics. PET-MAD's energies favour large dipoles more than r²SCAN's do, so it probably exaggerates differences between layers. The slab's free faces can set its gap. The melt's height is fixed by an assumed volume for each oxide, which the added thickness mostly repeats.", "note": "This is one small glass. Its step scatters from glass to glass by 0.6 to 1.2 V, depending on the layer, so only the mean of many is a prediction. A state's shares are as our DFT code divides it among the atoms, and another division would give other shares.", "caution": "Some of these results are doubtful; see the notes after them.", "zero_of_the_shifts": "The blank only adds HfO₂ to HfO₂, which should shift nothing, yet its vacuum step lies 0.26 ± 0.05 V from that of the stack with no layer, for an unknown cause. So the zero of these shifts is unsure by about that much, and those from the blank were mostly more negative than the measured ones.", "threshold_shift_of_all_cells_V": {"mean": -0.621, "standard_error": 0.069, "cells": 128, "mean_from_the_stack_with_no_layer": -0.356}, "r2SCAN": {"vacuum_step_hafnia_less_silica_eV": -1.47, "slab_gap_eV": 3.775, "highest_filled_state_shares": {"Si": 0.0, "O": 0.95, "Hf": 0.02, "Pm": 0.02, "Pb": 0.01}, "lowest_empty_state_shares": {"Si": 0.0, "O": 0.39, "Hf": 0.6, "Pm": 0.0, "Pb": 0.0}, "threshold_shift_V": -0.672, "largest_force_left_eV_per_angstrom": 0.067, "dopants": {"Pb": {"effective_coordination_number": 2.99, "oxygen_bond_angstrom": 2.311, "share_of_its_oxygens_on_Si": 0.5, "share_of_its_oxygens_on_Hf": 0.33}, "Pm": {"effective_coordination_number": 5.53, "oxygen_bond_angstrom": 2.361, "share_of_its_oxygens_on_Si": 0.45, "share_of_its_oxygens_on_Hf": 0.59}}, "Si_O_Si_bridges": 42, "oxygens_on_one_Si": 12, "O_O_bonds": 0}, "structure_from_the_learned_potentials": {"cell_angstrom": [10.5, 10.5, 29.0], "elements": "Si Si O O O Si O Si Si O O Si O O Si O O O O O O Si O O Si Si Si Si O O O Si O O O O Si O Si O O O O O Si O O O Si O O Si O Si O O Si O O O Si O Si O O O O O Si O Si O Hf O Hf O O O O O O O O O Hf Hf Hf Hf O O O O O O O Hf Hf Hf O O O O O Hf Hf O O O O Hf O Hf O O O Hf O Hf Hf O Hf O O Hf O O O O Hf Hf Hf O Hf O O O O O Hf O Hf O O O O O Pm Pm O O Pm O Pm O O Pm Pm O Pb O Pb O O", "tags": "1101001110111000010010110100001001100010000000110111110001011111001110111111111111212121212221121122212222212222121221221212122121211121211112221111111111111111111", "positions_angstrom": [[9.4, 6.247, 11.869], [5.74, 7.538, 9.461], [6.332, 1.3, 5.159], [4.794, 2.015, 11.488], [5.314, 8.679, 8.366], [4.929, 1.329, 6.013], [4.73, 9.386, 13.89], [7.636, 4.19, 10.53], [9.259, 9.627, 17.879], [9.841, 3.925, 6.886], [6.419, 5.152, 10.887], [9.819, 0.179, 12.212], [1.06, 3.589, 11.381], [1.359, 10.039, 5.406], [8.41, 9.022, 7.353], [3.289, 8.158, 5.586], [5.456, 6.79, 6.382], [8.986, 4.806, 11.225], [3.045, 9.826, 7.599], [9.927, 9.384, 6.924], [4.432, 6.688, 9.995], [8.284, 3.799, 7.348], [2.479, 1.735, 10.196], [9.444, 1.022, 13.523], [10.483, 0.13, 6.051], [1.157, 8.525, 13.734], [7.74, 1.018, 5.933], [6.879, 6.454, 7.077], [4.402, 2.863, 6.093], [0.426, 1.409, 6.921], [0.08, 1.117, 11.071], [3.821, 6.833, 6.365], [3.861, 0.31, 5.322], [6.322, 1.482, 13.654], [8.667, 6.541, 13.264], [8.003, 7.577, 6.748], [0.567, 2.962, 7.312], [3.082, 6.84, 7.843], [0.975, 2.318, 10.376], [7.867, 2.301, 6.92], [8.279, 9.181, 8.945], [9.19, 0.723, 5.18], [6.716, 6.516, 8.696], [3.444, 5.372, 5.739], [4.472, 10.071, 8.372], [1.948, 3.514, 6.738], [9.786, 5.523, 16.274], [4.295, 10.422, 9.936], [2.856, 9.693, 5.968], [0.612, 7.411, 14.756], [7.294, 2.802, 11.41], [3.394, 5.806, 9.02], [6.56, 8.233, 10.707], [3.258, 9.603, 13.402], [8.104, 3.951, 8.94], [0.556, 2.949, 8.93], [3.469, 4.04, 6.688], [8.174, 8.297, 18.063], [7.447, 10.14, 6.715], [9.093, 7.447, 10.79], [6.019, 2.552, 12.441], [3.055, 0.275, 12.296], [1.658, 5.118, 11.31], [0.539, 6.111, 11.96], [3.98, 4.497, 8.193], [5.157, 0.792, 7.546], [2.015, 5.498, 9.767], [8.515, 9.981, 11.445], [3.672, 0.993, 10.979], [7.414, 4.981, 6.652], [8.16, 8.713, 10.488], [0.087, 9.31, 12.785], [7.855, 6.783, 19.599], [9.362, 5.378, 19.684], [7.674, 1.658, 19.707], [3.182, 1.781, 15.381], [0.632, 7.466, 17.928], [5.975, 2.804, 20.202], [9.582, 7.864, 20.231], [5.461, 3.839, 13.25], [8.123, 0.21, 18.367], [7.589, 5.561, 17.858], [2.566, 9.631, 23.832], [6.17, 8.125, 20.149], [2.563, 2.946, 22.307], [2.58, 3.697, 18.125], [6.063, 8.195, 22.312], [6.196, 9.481, 18.174], [4.314, 6.792, 21.826], [4.403, 2.628, 18.162], [9.565, 9.627, 23.837], [7.813, 9.314, 22.02], [2.563, 1.57, 23.779], [0.934, 4.921, 18.403], [2.518, 2.756, 20.126], [4.316, 0.281, 23.404], [4.759, 6.369, 16.106], [5.923, 4.224, 18.51], [2.564, 6.821, 23.782], [0.814, 9.314, 22.017], [0.817, 6.793, 21.826], [9.509, 2.828, 16.391], [0.814, 4.064, 22.014], [6.064, 2.947, 22.307], [7.815, 0.28, 23.405], [2.561, 4.379, 23.833], [7.812, 6.794, 21.826], [2.354, 4.535, 16.301], [4.313, 1.543, 21.823], [7.814, 5.53, 23.406], [0.816, 1.542, 21.821], [9.564, 2.946, 22.306], [5.356, 4.51, 16.591], [6.065, 4.375, 23.836], [6.423, 10.145, 16.289], [4.313, 5.53, 23.408], [7.815, 1.542, 21.822], [4.516, 6.841, 19.724], [0.815, 5.53, 23.404], [9.564, 6.817, 23.78], [0.915, 1.3, 19.698], [4.314, 4.065, 22.019], [3.05, 5.123, 12.081], [9.564, 8.196, 22.311], [0.091, 10.12, 18.744], [4.317, 9.317, 22.015], [9.564, 1.566, 23.775], [9.602, 2.35, 20.037], [2.565, 8.197, 22.31], [4.268, 1.253, 19.684], [0.815, 0.281, 23.403], [2.005, 9.771, 14.55], [0.551, 6.559, 19.72], [7.544, 3.009, 18.21], [6.063, 9.624, 23.841], [2.566, 7.611, 19.977], [9.565, 4.377, 23.834], [2.915, 7.328, 16.55], [1.248, 6.221, 16.416], [0.799, 3.064, 14.219], [9.242, 4.261, 17.772], [6.065, 1.565, 23.774], [7.815, 4.065, 22.017], [6.061, 6.816, 23.782], [1.396, 2.032, 17.89], [4.383, 10.474, 17.968], [2.963, 3.735, 14.043], [0.672, 1.297, 15.616], [6.299, 7.064, 15.11], [3.888, 5.176, 18.812], [5.23, 1.694, 16.02], [2.569, 0.127, 19.869], [8.532, 7.307, 15.521], [3.904, 5.863, 14.446], [6.077, 0.298, 19.783], [2.411, 9.124, 17.962], [5.236, 6.126, 12.594], [5.072, 7.717, 17.921], [6.895, 9.844, 14.026], [2.523, 8.212, 12.85], [9.147, 3.37, 14.061], [9.667, 9.591, 16.326], [6.154, 5.596, 19.969]]}, "structure_after_r2SCAN": {"cell_angstrom": [10.5, 10.5, 29.0], "elements": "Si Si O O O Si O Si Si O O Si O O Si O O O O O O Si O O Si Si Si Si O O O Si O O O O Si O Si O O O O O Si O O O Si O O Si O Si O O Si O O O Si O Si O O O O O Si O Si O Hf O Hf O O O O O O O O O Hf Hf Hf Hf O O O O O O O Hf Hf Hf O O O O O Hf Hf O O O O Hf O Hf O O O Hf O Hf Hf O Hf O O Hf O O O O Hf Hf Hf O Hf O O O O O Hf O Hf O O O O O Pm Pm O O Pm O Pm O O Pm Pm O Pb O Pb O O", "tags": "1101001110111000010010110100001001100010000000110111110001011111001110111111111111212121212221121122212222212222121221221212122121211121211112221111111111111111111", "positions_angstrom": [[9.533, 6.265, 11.781], [5.759, 7.548, 9.462], [6.332, 1.3, 5.159], [4.979, 1.998, 11.375], [5.314, 8.679, 8.366], [4.929, 1.329, 6.013], [4.768, 9.844, 14.211], [7.731, 4.209, 10.524], [9.508, 9.498, 17.499], [9.841, 3.925, 6.886], [6.526, 5.176, 10.864], [10.002, 0.103, 12.094], [1.056, 3.583, 11.334], [1.359, 10.039, 5.406], [8.41, 9.022, 7.353], [3.289, 8.158, 5.586], [5.456, 6.79, 6.382], [9.102, 4.825, 11.164], [3.045, 9.826, 7.599], [9.927, 9.384, 6.924], [4.453, 6.684, 9.997], [8.284, 3.799, 7.348], [2.598, 1.84, 10.161], [9.696, 0.912, 13.441], [10.483, 0.13, 6.051], [1.381, 8.516, 13.527], [7.74, 1.018, 5.933], [6.879, 6.454, 7.077], [4.402, 2.863, 6.093], [0.426, 1.409, 6.921], [0.201, 1.063, 10.952], [3.821, 6.833, 6.365], [3.861, 0.31, 5.322], [6.475, 1.498, 13.594], [8.857, 6.583, 13.183], [8.003, 7.577, 6.748], [0.567, 2.962, 7.312], [3.082, 6.84, 7.843], [1.051, 2.317, 10.333], [7.867, 2.301, 6.92], [8.279, 9.181, 8.945], [9.19, 0.723, 5.18], [6.716, 6.516, 8.696], [3.444, 5.372, 5.739], [4.472, 10.071, 8.372], [1.948, 3.514, 6.738], [10.08, 5.451, 15.966], [4.294, 10.402, 9.936], [2.856, 9.693, 5.968], [0.859, 7.346, 14.479], [7.438, 2.826, 11.405], [3.409, 5.807, 9.011], [6.598, 8.225, 10.715], [3.378, 9.826, 13.473], [8.104, 3.951, 8.94], [0.556, 2.949, 8.93], [3.469, 4.04, 6.688], [8.427, 8.175, 17.723], [7.447, 10.14, 6.715], [9.161, 7.425, 10.69], [6.144, 2.558, 12.391], [3.158, 0.425, 12.301], [1.714, 5.072, 11.245], [0.669, 6.145, 11.877], [3.98, 4.497, 8.193], [5.157, 0.792, 7.546], [2.012, 5.486, 9.705], [8.633, 9.94, 11.412], [3.767, 1.056, 10.938], [7.414, 4.981, 6.652], [8.206, 8.686, 10.469], [0.352, 9.235, 12.498], [8.116, 6.681, 19.243], [9.605, 5.295, 19.367], [7.935, 1.585, 19.343], [3.227, 1.704, 15.067], [0.848, 7.378, 17.594], [6.212, 2.716, 19.833], [9.846, 7.791, 19.87], [5.504, 3.84, 13.145], [8.427, 0.063, 18.126], [7.879, 5.497, 17.467], [2.835, 9.545, 23.462], [6.432, 8.044, 19.806], [2.833, 2.861, 21.936], [2.844, 3.605, 17.786], [6.333, 8.11, 21.942], [6.465, 9.365, 17.907], [4.583, 6.706, 21.456], [4.678, 2.5, 17.746], [9.835, 9.541, 23.466], [8.083, 9.228, 21.649], [2.833, 1.485, 23.408], [1.197, 4.797, 18.15], [2.786, 2.648, 19.762], [4.585, 0.196, 23.033], [4.981, 6.385, 15.804], [6.19, 4.135, 18.114], [2.834, 6.735, 23.411], [1.084, 9.228, 21.646], [1.086, 6.708, 21.455], [9.769, 2.74, 16.143], [1.083, 3.978, 21.643], [6.334, 2.862, 21.936], [8.085, 0.194, 23.034], [2.831, 4.293, 23.462], [8.082, 6.708, 21.455], [2.555, 4.456, 16.013], [4.582, 1.457, 21.452], [8.084, 5.445, 23.035], [1.086, 1.456, 21.45], [9.834, 2.861, 21.936], [5.561, 4.544, 16.271], [6.335, 4.29, 23.465], [6.769, 10.04, 16.07], [4.583, 5.445, 23.037], [8.085, 1.457, 21.451], [4.776, 6.728, 19.359], [1.084, 5.444, 23.034], [9.834, 6.732, 23.409], [1.17, 1.218, 19.325], [4.584, 3.979, 21.648], [3.142, 5.021, 11.946], [9.834, 8.111, 21.94], [0.401, 10.034, 18.255], [4.587, 9.231, 21.645], [9.834, 1.481, 23.404], [9.874, 2.266, 19.678], [2.835, 8.111, 21.939], [4.514, 1.165, 19.318], [1.085, 0.196, 23.032], [2.012, 9.795, 14.472], [0.808, 6.459, 19.37], [7.828, 2.95, 17.89], [6.333, 9.539, 23.47], [2.83, 7.552, 19.618], [9.834, 4.291, 23.463], [3.164, 7.315, 16.389], [1.531, 6.197, 16.054], [0.996, 3.085, 13.992], [9.541, 4.189, 17.464], [6.335, 1.479, 23.403], [8.084, 3.979, 21.646], [6.331, 6.73, 23.411], [1.666, 1.93, 17.534], [4.595, 10.31, 17.638], [3.148, 3.7, 13.903], [0.889, 1.307, 15.334], [6.432, 7.058, 14.669], [4.128, 5.045, 18.539], [5.237, 1.291, 15.725], [2.805, 0.043, 19.554], [8.716, 7.161, 15.349], [3.886, 5.884, 14.279], [6.32, 0.235, 19.433], [2.569, 9.032, 17.76], [5.227, 6.048, 12.441], [5.427, 7.568, 17.589], [7.083, 9.785, 13.855], [2.883, 8.361, 12.822], [9.352, 3.34, 13.872], [9.782, 9.399, 15.926], [6.422, 5.501, 19.585]]}, "notes_on_the_results": {"known_limit": "Where our DFT code holds a lanthanide's 4f shell in the core, it uses pslibrary's PAW files with an added f projector. That projector was set by agreement with VASP, so a repeat in VASP isn't wholly independent. "}, "run_times": ["melt and quench of 2 cells with the learned potential PET-MAD, 64 runs (163 atoms): 2,333 to 4,987 s each on 4 vCPUs (AMD EPYC, Intel Xeon).", "r²SCAN relaxation in our DFT code, 128 runs (163 atoms): 156 to 1,598 s each on 16 vCPUs (AMD EPYC, Intel Xeon).", "HSE06 single point in our DFT code, 4 runs (163 atoms): 1,265 to 1,348 s each on 16 vCPUs (AMD EPYC, Intel Xeon)."]}